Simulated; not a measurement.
{"formula": "SiH2Se", "space_group": "Pnna", "property": "electric field gradients and quadrupole couplings", "method": {"name": "r²SCAN+rVV10", "program": "dft", "known_error": "In our tests on 74 crystals, 83 quadrupole couplings of various elements lay typically 10% from the measured ones, and within 25% four times in five, though small ones can be far off."}, "notes": ["The gradients are for atoms at rest. Vzz is the tensor's principal value of largest size. A coupling is the size of eQVzz/h, for the isotope's tabulated quadrupole moment Q (Stone, IAEA, INDC(NDS)-0833, 2021).", "Our tests had no ²H.", "The remaining notes are on the crystal's structure and ground state.", "The gap in r²SCAN+rVV10 is typically 20 to 30% too narrow, by our tests."], "caution": "Some of these results are doubtful; see the notes after them.", "structure": {"cell": {"a": 6.268, "b": 4.422, "c": 10.431}, "sites": [["Si", "4c", 0.25, 0, 0.1294], ["H", "8e", 0.1276, 0.2144, 0.0487], ["Se", "4d", 0.4975, 0.25, 0.25]], "relaxed_in": "r²SCAN+rVV10", "starting_structure": "a calculated one from the Alexandria database"}, "values": {"sites": {"Si": {"Vzz_1e21_V_per_m2": -4.97, "asymmetry": 0.86}, "H": {"Vzz_1e21_V_per_m2": 1.38, "asymmetry": 0.02, "Vzz_axis": "towards a neighbouring Si", "isotope": "2H", "quadrupole_coupling_size_MHz": 0.095, "highest_NQR_line_MHz": 0.072}, "Se": {"Vzz_1e21_V_per_m2": -33.4, "asymmetry": 0.37}}}, "ground_state": {"method": "r²SCAN+rVV10", "program": "dft", "energy_above_hull_meV_per_atom": 7, "magnetic_order": "none"}, "notes_on_the_results": {"notes": ["Among the atoms of H, Vzz lies along 4 different directions.", "Where the asymmetry is near 1, Vzz's sign and axis say little."]}, "run_times": {"this_property": ["r²SCAN+rVV10 single point with electric field gradients (16 atoms, 126 k-points): 24 s on 4 vCPUs (Intel Xeon)."]}}